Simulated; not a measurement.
{"formula": "CsLiHgBr4", "space_group": "P2_1/m", "property": "effective masses", "method": {"name": "r²SCAN+rVV10 without spin–orbit coupling or phonons, as the bare bands' conductivity masses, averaged over each edge's carriers at 300 K", "program": "The DFT code and BoltzTraP2 26.3.1", "known_error": "In our tests against HSE06 with spin–orbit coupling, r²SCAN's mean masses were 8% off for the electrons of 12 semiconductors and 13% off for the holes of nine, which were mostly too light."}, "notes": ["A carrier's mass is the harmonic mean over directions.", "The distance to the next band is the least at one k-point, among the states within 0.1 eV of the edge.", "Spin–orbit coupling on its heavy atoms can change the masses markedly.", "The remaining notes are on the crystal's structure and ground state.", "The gap of a halide in r²SCAN+rVV10 is typically 25 to 35% too narrow, by our tests."], "values": {"electron_mass_mₑ": 0.6, "electron_masses_by_direction_mₑ": {"along b": 0.43, "at 2° from [101]": 0.65, "at 22° from a": 0.88}, "electron_density_of_states_mass_mₑ": 0.59, "effective_density_of_conduction_states_at_300_K_per_cm3": 1.1e+19, "conduction_bottom_at": "Γ", "distance_to_the_next_conduction_band_eV": 0.47, "hole_mass_mₑ": 1.3, "hole_masses_by_direction_mₑ": {"along b": 0.48, "at 2° from a": 3.7, "at 2° from the normal to the ab plane": 49}, "hole_density_of_states_mass_mₑ": 2.5, "effective_density_of_valence_states_at_300_K_per_cm3": 9.8e+19, "valence_top_at": "Γ", "distance_to_the_next_valence_band_eV": 0.04}, "structure": {"cell": {"a": 6.493, "b": 7.488, "c": 9.525, "beta": 104.73}, "sites": [["Cs", "2e", 0.2415, 0.25, 0.0729], ["Li", "2e", 0.3432, 0.25, 0.6878], ["Hg", "2e", 0.8254, 0.25, 0.6168], ["Br", "2e", 0.4503, 0.25, 0.4537], ["Br", "2e", 0.673, 0.25, 0.8866], ["Br", "4f", 0.1043, -0.0074, 0.7132]], "relaxed_in": "r²SCAN+rVV10", "starting_structure": "a calculated one from the Alexandria database"}, "ground_state": {"method": "r²SCAN+rVV10", "program": "dft", "energy_above_hull_meV_per_atom": 30, "magnetic_order": "none"}, "run_times": {"this_property": ["r²SCAN+rVV10 single point with band energies, 5 runs (14 atoms, 24 k-points): from 10 s (bands at 44 k-points) to 38 s (bands at 320 k-points) on 16 vCPUs (Intel Xeon), summing to 1.8 min.", "BoltzTraP2, band interpolation and Boltzmann transport (14 atoms, 6 bands, 409 irreducible k-points): 4 s on 4 vCPUs (Intel Xeon).", "Together these used 29 vCPU-minutes."]}}